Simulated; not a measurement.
{"formula": "ZnMnO2", "space_group": "Pna2_1", "property": "magnetic ordering temperature, exchange couplings and magnons", "method": {"name": "r²SCAN linear response, with a classical Monte Carlo", "program": "The DFT code and UppASD 6.0.2"}, "notes": ["The spins are turned slightly, with all the electrons free to relax, and the energy is mapped on E = −Σ J e·e over pairs of unit vectors, so a positive J favours parallel spins.", "The magnons are from linear spin-wave theory without anisotropy.", "The response leaves out the U with which the crystal was relaxed.", "The Curie–Weiss temperature is much rougher than an ordering temperature, and can have the wrong sign where couplings compete.", "A coupling's neighbours are the number of such pairs that an atom of its first site has, on average.", "With the same couplings, quantum spins S would have mean-field and Curie–Weiss temperatures (S + 1)/S times as large as these classical ones.", "The remaining notes are on the crystal's structure and ground state.", "In our tests on oxides of divalent Mn or Ni, the gap in r²SCAN with a U was mostly too narrow, by up to 1.8 eV.", "r²SCAN+U can choose the wrong magnetic order, or give one to a crystal that really has none."], "structure": {"cell": {"a": 5.697, "b": 6.635, "c": 5.319}, "sites": [["Zn", "4a", 0.0792, 0.1253, 0], ["Mn", "4a", 0.0839, 0.6244, 0.0004], ["O", "4a", 0.0765, 0.1184, 0.6285], ["O", "4a", 0.0907, 0.6318, 0.613]], "relaxed_in": "r²SCAN+U (U = 1.7 eV on Mn)", "starting_structure": "a calculated one from the Alexandria database"}, "values": {"neel_temperature_K": 260, "mean_field_temperature_K": 425, "curie_weiss_temperature_K": -427, "model_keeps_the_order": true, "magnon_bandwidth_meV": 45, "fastest_magnon_speed_km_per_s": 15, "slowest_magnon_speed_km_per_s": 10, "mean_spins_with_what_they_induce_μB": {"Mn": 4.92}, "chief_couplings": [{"pair": "Mn–Mn", "distance_Å": 3.27, "neighbours": 2, "spins": "opposed", "J_meV": -23.5}, {"pair": "Mn–Mn", "distance_Å": 3.3, "neighbours": 2, "spins": "opposed", "J_meV": -32.3}, {"pair": "Mn–Mn", "distance_Å": 5.7, "neighbours": 2, "spins": "parallel", "J_meV": 0.37}, {"pair": "Mn–Mn", "distance_Å": 5.7, "neighbours": 2, "spins": "parallel", "J_meV": 0.21}, {"pair": "Mn–Mn", "distance_Å": 5.7, "neighbours": 2, "spins": "parallel", "J_meV": -0.01}]}, "ground_state": {"method": "r²SCAN+U", "program": "dft", "energy_above_hull_meV_per_atom": 9, "magnetic_order": "antiferromagnetic"}, "notes_on_the_results": {"notes": ["In this calculation it is an insulator.", "All of one atom's couplings add up to: Mn +110 meV. In such a sum each counts as positive where it favours this order. The model fades them out between 7 and 14 Å, and each sum is of the faded ones, though the chief couplings are given whole. In the model, parallel spins lie 110 meV per spin above this order, with the structure held.", "In the model this order is stable against every small turn, so no spiral, canting or other order lies lower.", "The response is on a k-mesh of 180 points, with a smearing of 0.05 eV.", "For Cr, Mn, Fe and Ni, r²SCAN's couplings are usually too strong (judging by Alaei et al., arXiv:2504.15764). Classical spins order too low, which partly hides that in the temperature."]}, "run_times": {"this_property": ["r²SCAN single point (16 atoms, 72 k-points, spin-polarised, light settings): 26 s on 4 vCPUs (AMD EPYC).", "r²SCAN single point with exchange couplings (16 atoms, 180 k-points, spin-polarised): 3.0 min on 16 vCPUs (Intel Xeon).", "UppASD, classical Heisenberg Monte Carlo temperature scan with the model's ground state and spin waves (4 spins and 460 couplings per cell, supercells of some thousands of spins): 4.3 min on 2 vCPUs (AMD EPYC).", "Together these used 58 vCPU-minutes."]}}